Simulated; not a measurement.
{"material": "amorphous B₀.₈Y₀.₂O₁.₅ on GaN", "family": "amorphous insulators on GaN and silicon carbide", "design": {"channel": "GaN", "host": "B", "guest": "Y", "share": 0.2, "nitrogen": 0}, "what": "one periodic stack of amorphous B₀.₈Y₀.₂O₁.₅ and GaN(0001), with two interfaces", "formula": "Ga120Y10B40H18N120O84", "method": "Quenched from the melt with the learned potential PET-MAD, and partly relaxed in r²SCAN with the channel's inner planes held. The barriers use this stack's line-up, HSE06 edges for the channel, and dielectric-dependent PBE0 edges for the vibrating glass. The channel is two mirrored halves, whose backs are capped with hydrogen and face each other across a gap.", "check_against_measurements": {"summary": "Barriers for holes were compared with 18 photoemission values from three groups, mostly of simple oxides on GaN. A change of insulator within one group's values was 0.63 eV off, against 1.03 eV for predicting no change, but among the metal oxides alone it was hardly better than predicting no change. Barriers for electrons failed the same check (1.6 eV off, no better than no change), and oxynitrides, the interface's own dipole and the other properties are unchecked.", "properties": {"barrier for holes": {"bar": "missed, with an error in a change of 0.63 eV, where 0.5 was allowed and predicting no change gives 1.03", "least_change_taken_as_resolved": "0.65 eV"}}, "failed": {"barrier for electrons": "an error in a change of 1.63 eV, against a bar of 0.50 and 1.60 for predicting no change"}}, "known_limit": "Against 12 measured cases on GaN and SiC, ten of this method's conduction edges were within about 0.8 eV, as often high as low. MgO's was about 3 eV too low, and that of an oxide of Al and Ti 1.5 eV too high. So a change in the barrier for electrons between insulators was no better than predicting none.", "caveats": ["By our own rule, a cell is partly crystallised if its cations' strongest Bragg peak is over half a perfect crystal's. Glassy ones have 0.15 to 0.4 of it, and some lie between.", "The hybrid's gaps of these glasses can miss those of real films by about 2 eV either way. Silica's is 9.9 eV against a measured 8.9 (Afanas'ev and Stesmans, 2000), and MgO's barriers on GaN are 2.3 eV for holes and 0.1 for electrons, against a measured 1.2 and 2.8 (Supardan and colleagues, 2019)."], "quench_ps": 13.8, "partly_crystallised": false, "strongest_bragg_peak_of_the_cations": 0.207, "barriers_ev": {"electrons": 3.02, "holes": 2.258}, "r2scan_gap_at_one_k_point_ev": 2.397, "largest_force_left_ev_angstrom": 0.104, "structure_from_learned_potential": {"lattice_angstrom": [[9.567, 5.524, 0.0], [-9.567, 5.524, 0.0], [0.0, 0.0, 47.401]], "sites_fractional": [["Ga", 0.9991, 0.4917, 0.5931], ["Ga", 0.1676, 0.834, 0.5919], ["Ga", 0.9981, 0.0035, 0.5883], ["Ga", 0.1799, 0.3264, 0.5903], ["Ga", 0.3336, 0.6665, 0.592], ["Ga", 0.3424, 0.1763, 0.593], ["Ga", 0.5063, 0.5078, 0.5927], ["Ga", 0.664, 0.8328, 0.589], ["Ga", 0.4953, 0.0038, 0.5951], ["Ga", 0.667, 0.3411, 0.5946], ["Ga", 0.8362, 0.665, 0.59], ["Ga", 0.8342, 0.1677, 0.5927], ["N", 0.1625, 0.6635, 0.5794], ["N", 0.3306, 0.9994, 0.5788], ["N", 0.1701, 0.161, 0.5761], ["N", 0.3363, 0.5023, 0.579], ["N", 0.4977, 0.8354, 0.5781], ["N", 0.506, 0.3438, 0.5781], ["N", 0.6716, 0.6698, 0.5771], ["N", 0.8277, 0.0015, 0.577], ["N", 0.6656, 0.1699, 0.5811], ["N", 0.838, 0.4976, 0.5779], ["N", 0.0023, 0.8352, 0.5789], ["N", 0.0082, 0.3282, 0.5793], ["Ga", 0.1655, 0.6659, 0.5377], ["Ga", 0.3333, 0.0001, 0.5378], ["Ga", 0.1681, 0.1663, 0.5361], ["Ga", 0.3344, 0.5009, 0.5373], ["Ga", 0.4992, 0.8342, 0.5374], ["Ga", 0.5013, 0.3349, 0.5376], ["Ga", 0.6668, 0.6664, 0.5366], ["Ga", 0.832, 0.0006, 0.5364], ["Ga", 0.6656, 0.167, 0.5387], ["Ga", 0.8335, 0.4985, 0.5373], ["Ga", 0.0008, 0.8332, 0.5371], ["Ga", 0.001, 0.3324, 0.5376], ["N", 0.0, 0.5, 0.5236], ["N", 0.1667, 0.8333, 0.5236], ["N", 0.0, 0.0, 0.5236], ["N", 0.1667, 0.3333, 0.5236], ["N", 0.3333, 0.6667, 0.5236], ["N", 0.3333, 0.1667, 0.5236], ["N", 0.5, 0.5, 0.5236], ["N", 0.6667, 0.8333, 0.5236], ["N", 0.5, 0.0, 0.5236], ["N", 0.6667, 0.3333, 0.5236], ["N", 0.8333, 0.6667, 0.5236], ["N", 0.8333, 0.1667, 0.5236], ["Ga", 0.0, 0.5, 0.4823], ["Ga", 0.1667, 0.8333, 0.4823], ["Ga", 0.0, 0.0, 0.4823], ["Ga", 0.1667, 0.3333, 0.4823], ["Ga", 0.3333, 0.6667, 0.4823], ["Ga", 0.3333, 0.1667, 0.4823], ["Ga", 0.5, 0.5, 0.4823], ["Ga", 0.6667, 0.8333, 0.4823], ["Ga", 0.5, 0.0, 0.4823], ["Ga", 0.6667, 0.3333, 0.4823], ["Ga", 0.8333, 0.6667, 0.4823], ["Ga", 0.8333, 0.1667, 0.4823], ["N", 0.1667, 0.6667, 0.4688], ["N", 0.3333, 1.0, 0.4688], ["N", 0.1667, 0.1667, 0.4688], ["N", 0.3333, 0.5, 0.4688], ["N", 0.5, 0.8333, 0.4688], ["N", 0.5, 0.3333, 0.4688], ["N", 0.6667, 0.6667, 0.4688], ["N", 0.8333, 1.0, 0.4688], ["N", 0.6667, 0.1667, 0.4688], ["N", 0.8333, 0.5, 0.4688], ["N", 0.0, 0.8333, 0.4688], ["N", 1.0, 0.3333, 0.4688], ["Ga", 0.1667, 0.6667, 0.4275], ["Ga", 0.3333, 1.0, 0.4275], ["Ga", 0.1667, 0.1667, 0.4275], ["Ga", 0.3333, 0.5, 0.4275], ["Ga", 0.5, 0.8333, 0.4275], ["Ga", 0.5, 0.3333, 0.4275], ["Ga", 0.6667, 0.6667, 0.4275], ["Ga", 0.8333, 1.0, 0.4275], ["Ga", 0.6667, 0.1667, 0.4275], ["Ga", 0.8333, 0.5, 0.4275], ["Ga", 0.0, 0.8333, 0.4275], ["Ga", 1.0, 0.3333, 0.4275], ["N", 0.0, 0.5, 0.414], ["N", 0.1667, 0.8333, 0.414], ["N", 0.0, 0.0, 0.414], ["N", 0.1667, 0.3333, 0.414], ["N", 0.3333, 0.6667, 0.414], ["N", 0.3333, 0.1667, 0.414], ["N", 0.5, 0.5, 0.414], ["N", 0.6667, 0.8333, 0.414], ["N", 0.5, 0.0, 0.414], ["N", 0.6667, 0.3333, 0.414], ["N", 0.8333, 0.6667, 0.414], ["N", 0.8333, 0.1667, 0.414], ["Ga", 0.0, 0.5, 0.3728], ["Ga", 0.1667, 0.8333, 0.3728], ["Ga", 0.0, 0.0, 0.3728], ["Ga", 0.1667, 0.3333, 0.3728], ["Ga", 0.3333, 0.6667, 0.3728], ["Ga", 0.3333, 0.1667, 0.3728], ["Ga", 0.5, 0.5, 0.3728], ["Ga", 0.6667, 0.8333, 0.3728], ["Ga", 0.5, 0.0, 0.3728], ["Ga", 0.6667, 0.3333, 0.3728], ["Ga", 0.8333, 0.6667, 0.3728], ["Ga", 0.8333, 0.1667, 0.3728], ["N", 0.1667, 0.6667, 0.3593], ["N", 0.3333, 1.0, 0.3593], ["N", 0.1667, 0.1667, 0.3593], ["N", 0.3333, 0.5, 0.3593], ["N", 0.5, 0.8333, 0.3593], ["N", 0.5, 0.3333, 0.3593], ["N", 0.6667, 0.6667, 0.3593], ["N", 0.8333, 1.0, 0.3593], ["N", 0.6667, 0.1667, 0.3593], ["N", 0.8333, 0.5, 0.3593], ["N", 0.0, 0.8333, 0.3593], ["N", 1.0, 0.3333, 0.3593], ["H", 0.3333, 1.0, 0.3377], ["H", 0.1667, 0.1667, 0.3377], ["H", 0.3333, 0.5, 0.3377], ["H", 0.5, 0.8333, 0.3377], ["H", 0.6667, 0.6667, 0.3377], ["H", 0.6667, 0.1667, 0.3377], ["H", 0.8333, 0.5, 0.3377], ["H", 0.0, 0.8333, 0.3377], ["H", 1.0, 0.3333, 0.3377], ["Ga", 0.9987, 0.5044, 0.0004], ["Ga", 0.1699, 0.8377, 0.0005], ["Ga", 0.0037, 0.0018, 0.9995], ["Ga", 0.1646, 0.3386, 0.0004], ["Ga", 0.3326, 0.6704, 0.0009], ["Ga", 0.3301, 0.1683, 0.0012], ["Ga", 0.5004, 0.5018, 0.9995], ["Ga", 0.6687, 0.8406, 0.9999], ["Ga", 0.5, 0.0075, 0.0009], ["Ga", 0.6642, 0.3379, 0.002], ["Ga", 0.8355, 0.6754, 0.9999], ["Ga", 0.8363, 0.1749, 0.9981], ["N", 0.1649, 0.6687, 0.0137], ["N", 0.3341, 0.0041, 0.0157], ["N", 0.1646, 0.1706, 0.0133], ["N", 0.3348, 0.5023, 0.0134], ["N", 0.501, 0.8396, 0.0129], ["N", 0.4958, 0.3348, 0.0143], ["N", 0.6652, 0.6711, 0.013], ["N", 0.8374, 0.0073, 0.0124], ["N", 0.6689, 0.172, 0.0135], ["N", 0.8325, 0.5066, 0.0134], ["N", 0.0035, 0.8368, 0.0142], ["N", 0.9977, 0.3393, 0.014], ["Ga", 0.1662, 0.667, 0.0548], ["Ga", 0.3334, 0.0004, 0.0556], ["Ga", 0.1662, 0.1669, 0.0546], ["Ga", 0.3337, 0.4997, 0.0546], ["Ga", 0.5003, 0.8343, 0.0546], ["Ga", 0.4989, 0.3333, 0.0551], ["Ga", 0.6664, 0.667, 0.0544], ["Ga", 0.8345, 0.0016, 0.054], ["Ga", 0.6674, 0.1671, 0.0547], ["Ga", 0.8338, 0.5014, 0.0547], ["Ga", 0.0009, 0.8339, 0.0549], ["Ga", 0.9992, 0.3338, 0.0547], ["N", 0.0, 0.5, 0.0683], ["N", 0.1667, 0.8333, 0.0683], ["N", 0.0, 0.0, 0.0683], ["N", 0.1667, 0.3333, 0.0683], ["N", 0.3333, 0.6667, 0.0683], ["N", 0.3333, 0.1667, 0.0683], ["N", 0.5, 0.5, 0.0683], ["N", 0.6667, 0.8333, 0.0683], ["N", 0.5, 0.0, 0.0683], ["N", 0.6667, 0.3333, 0.0683], ["N", 0.8333, 0.6667, 0.0683], ["N", 0.8333, 0.1667, 0.0683], ["Ga", 0.0, 0.5, 0.1096], ["Ga", 0.1667, 0.8333, 0.1096], ["Ga", 0.0, 0.0, 0.1096], ["Ga", 0.1667, 0.3333, 0.1096], ["Ga", 0.3333, 0.6667, 0.1096], ["Ga", 0.3333, 0.1667, 0.1096], ["Ga", 0.5, 0.5, 0.1096], ["Ga", 0.6667, 0.8333, 0.1096], ["Ga", 0.5, 0.0, 0.1096], ["Ga", 0.6667, 0.3333, 0.1096], ["Ga", 0.8333, 0.6667, 0.1096], ["Ga", 0.8333, 0.1667, 0.1096], ["N", 0.1667, 0.6667, 0.1231], ["N", 0.3333, 1.0, 0.1231], ["N", 0.1667, 0.1667, 0.1231], ["N", 0.3333, 0.5, 0.1231], ["N", 0.5, 0.8333, 0.1231], ["N", 0.5, 0.3333, 0.1231], ["N", 0.6667, 0.6667, 0.1231], ["N", 0.8333, 1.0, 0.1231], ["N", 0.6667, 0.1667, 0.1231], ["N", 0.8333, 0.5, 0.1231], ["N", 0.0, 0.8333, 0.1231], ["N", 1.0, 0.3333, 0.1231], ["Ga", 0.1667, 0.6667, 0.1644], ["Ga", 0.3333, 1.0, 0.1644], ["Ga", 0.1667, 0.1667, 0.1644], ["Ga", 0.3333, 0.5, 0.1644], ["Ga", 0.5, 0.8333, 0.1644], ["Ga", 0.5, 0.3333, 0.1644], ["Ga", 0.6667, 0.6667, 0.1644], ["Ga", 0.8333, 1.0, 0.1644], ["Ga", 0.6667, 0.1667, 0.1644], ["Ga", 0.8333, 0.5, 0.1644], ["Ga", 0.0, 0.8333, 0.1644], ["Ga", 1.0, 0.3333, 0.1644], ["N", 0.0, 0.5, 0.1779], ["N", 0.1667, 0.8333, 0.1779], ["N", 0.0, 0.0, 0.1779], ["N", 0.1667, 0.3333, 0.1779], ["N", 0.3333, 0.6667, 0.1779], ["N", 0.3333, 0.1667, 0.1779], ["N", 0.5, 0.5, 0.1779], ["N", 0.6667, 0.8333, 0.1779], ["N", 0.5, 0.0, 0.1779], ["N", 0.6667, 0.3333, 0.1779], ["N", 0.8333, 0.6667, 0.1779], ["N", 0.8333, 0.1667, 0.1779], ["Ga", 0.0, 0.5, 0.2192], ["Ga", 0.1667, 0.8333, 0.2192], ["Ga", 0.0, 0.0, 0.2192], ["Ga", 0.1667, 0.3333, 0.2192], ["Ga", 0.3333, 0.6667, 0.2192], ["Ga", 0.3333, 0.1667, 0.2192], ["Ga", 0.5, 0.5, 0.2192], ["Ga", 0.6667, 0.8333, 0.2192], ["Ga", 0.5, 0.0, 0.2192], ["Ga", 0.6667, 0.3333, 0.2192], ["Ga", 0.8333, 0.6667, 0.2192], ["Ga", 0.8333, 0.1667, 0.2192], ["N", 0.1667, 0.6667, 0.2327], ["N", 0.3333, 1.0, 0.2327], ["N", 0.1667, 0.1667, 0.2327], ["N", 0.3333, 0.5, 0.2327], ["N", 0.5, 0.8333, 0.2327], ["N", 0.5, 0.3333, 0.2327], ["N", 0.6667, 0.6667, 0.2327], ["N", 0.8333, 1.0, 0.2327], ["N", 0.6667, 0.1667, 0.2327], ["N", 0.8333, 0.5, 0.2327], ["N", 0.0, 0.8333, 0.2327], ["N", 1.0, 0.3333, 0.2327], ["H", 0.3333, 1.0, 0.2542], ["H", 0.1667, 0.1667, 0.2542], ["H", 0.3333, 0.5, 0.2542], ["H", 0.5, 0.8333, 0.2542], ["H", 0.6667, 0.6667, 0.2542], ["H", 0.6667, 0.1667, 0.2542], ["H", 0.8333, 0.5, 0.2542], ["H", 0.0, 0.8333, 0.2542], ["H", 1.0, 0.3333, 0.2542], ["O", 0.3448, 0.6083, 0.9157], ["B", 0.3105, 0.2873, 0.6488], ["O", 0.3404, 0.0693, 0.7947], ["O", 0.0277, 0.538, 0.7575], ["O", 0.0903, 0.822, 0.6805], ["O", 0.2259, 0.8756, 0.9632], ["B", 0.5869, 0.4214, 0.9491], ["B", 0.3721, 0.6854, 0.9392], ["B", 0.5062, 0.5087, 0.7424], ["O", 0.5365, 0.5637, 0.6306], ["B", 0.1797, 0.8915, 0.7524], ["B", 0.1642, 0.1682, 0.8469], ["Y", 0.7637, 0.4965, 0.8756], ["O", 0.2261, 0.3175, 0.6648], ["O", 0.3358, 0.6383, 0.7116], ["B", 0.4394, 0.2089, 0.8861], ["B", 0.997, 0.6071, 0.8287], ["B", 0.3308, 0.0104, 0.9615], ["O", 0.6716, 0.3136, 0.7623], ["B", 0.4337, 0.7374, 0.6977], ["B", 0.9336, 0.5653, 0.7737], ["B", 0.1866, 0.5493, 0.8201], ["B", 0.334, 0.8095, 0.6343], ["O", 0.7744, 0.3918, 0.7218], ["O", 0.9776, 0.4385, 0.6307], ["Y", 0.3935, 0.2439, 0.7194], ["B", 0.9177, 0.4791, 0.9384], ["O", 0.6633, 0.819, 0.6286], ["O", 0.5503, 0.9039, 0.8455], ["O", 0.5694, 0.2128, 0.8794], ["O", 0.1576, 0.3907, 0.704], ["O", 0.5078, 0.5722, 0.7654], ["O", 0.8282, 0.5665, 0.7576], ["O", 0.3527, 0.2595, 0.767], ["Y", 0.3389, 0.4213, 0.7934], ["O", 0.8169, 0.729, 0.707], ["O", 0.3884, 0.4577, 0.7226], ["B", 0.1268, 0.5056, 0.7667], ["O", 0.9391, 0.9708, 0.6698], ["B", 0.1005, 0.2671, 0.9384], ["O", 0.5837, 0.4019, 0.9208], ["O", 0.2978, 0.2923, 0.6208], ["O", 0.9686, 0.1798, 0.9265], ["O", 0.22, 0.488, 0.7507], ["B", 0.836, 0.1537, 0.9341], ["B", 0.7605, 0.7685, 0.9074], ["O", 0.5916, 0.4523, 0.7343], ["Y", 0.6047, 0.1918, 0.9281], ["B", 0.7378, 0.2837, 0.7414], ["O", 0.4126, 0.3044, 0.8754], ["Y", 0.9857, 0.947, 0.7123], ["O", 0.1088, 0.8432, 0.9024], ["B", 0.7696, 0.5406, 0.6423], ["O", 0.3067, 0.122, 0.9627], ["O", 0.9864, 0.5227, 0.961], ["Y", 0.4782, 0.7907, 0.8834], ["O", 0.7286, 0.0997, 0.9157], ["O", 0.9519, 0.5984, 0.8008], ["O", 0.1177, 0.5993, 0.8343], ["O", 0.5698, 0.1774, 0.6646], ["O", 0.1192, 0.9681, 0.6408], ["B", 0.4242, 0.5518, 0.8421], ["B", 0.135, 0.8646, 0.6545], ["O", 0.5021, 0.1342, 0.713], ["O", 0.7303, 0.3429, 0.8438], ["O", 0.8871, 0.8548, 0.9209], ["O", 0.7695, 0.5604, 0.6725], ["O", 0.7258, 0.6591, 0.8917], ["B", 0.6174, 0.8415, 0.9379], ["O", 0.3989, 0.252, 0.6637], ["O", 0.2376, 0.038, 0.749], ["O", 0.8295, 0.1841, 0.633], ["B", 0.6188, 0.6904, 0.6413], ["Y", 0.9513, 0.6207, 0.7098], ["O", 0.4023, 0.8994, 0.809], ["Y", 0.7428, 0.9843, 0.6633], ["O", 0.0651, 0.8141, 0.7373], ["B", 0.7689, 0.1076, 0.7175], ["O", 0.2105, 0.2789, 0.9228], ["B", 0.1803, 0.2844, 0.6916], ["O", 0.8524, 0.4356, 0.9155], ["B", 0.6212, 0.2226, 0.8505], ["B", 0.0622, 0.4211, 0.6874], ["O", 0.6952, 0.4119, 0.6314], ["B", 0.2006, 0.8284, 0.89], ["B", 0.2806, 0.4991, 0.7235], ["O", 0.8061, 0.1921, 0.9603], ["O", 0.7743, 0.1821, 0.741], ["B", 0.3316, 0.9398, 0.7924], ["O", 0.1206, 0.0944, 0.869], ["O", 0.2046, 0.8189, 0.6351], ["O", 0.1367, 0.475, 0.7946], ["O", 0.457, 0.1671, 0.6222], ["O", 0.1128, 0.3216, 0.964], ["O", 0.0686, 0.5399, 0.6912], ["O", 0.1972, 0.2376, 0.8243], ["B", 0.3111, 0.1258, 0.7723], ["O", 0.9739, 0.0503, 0.6243], ["O", 0.8289, 0.0289, 0.7137], ["B", 0.7499, 0.6678, 0.6827], ["O", 0.4476, 0.5898, 0.8693], ["O", 0.4577, 0.9294, 0.6319], ["O", 0.5164, 0.4833, 0.9604], ["O", 0.546, 0.1113, 0.8333], ["O", 0.4855, 0.8285, 0.9358], ["O", 0.6909, 0.8641, 0.9615], ["B", 0.9255, 0.3151, 0.6439], ["B", 0.7101, 0.4412, 0.7462], ["O", 0.9729, 0.308, 0.6712], ["O", 0.8449, 0.7142, 0.9619], ["Y", 0.4133, 0.4498, 0.9069], ["O", 0.8477, 0.6641, 0.6286], ["O", 0.3085, 0.5574, 0.8283], ["O", 0.6568, 0.8069, 0.9125], ["O", 0.3152, 0.6805, 0.6307], ["O", 0.1692, 0.1772, 0.7067], ["O", 0.2419, 0.848, 0.7717], ["O", 0.9351, 0.6296, 0.8501], ["O", 0.5259, 0.8415, 0.6855], ["O", 0.488, 0.5035, 0.8261], ["O", 0.6684, 0.7116, 0.6694], ["Y", 0.139, 0.0513, 0.9149], ["B", 0.9061, 0.8415, 0.9496], ["O", 0.3103, 0.6377, 0.9638], ["B", 0.4801, 0.2026, 0.6494], ["O", 0.3694, 0.1153, 0.9073], ["B", 0.5039, 0.9726, 0.8302], ["B", 0.5839, 0.1446, 0.6915], ["O", 0.2956, 0.8153, 0.8787], ["O", 0.4718, 0.0438, 0.963], ["B", 0.0115, 0.9952, 0.6454], ["O", 0.695, 0.1164, 0.694], ["O", 0.0039, 0.9688, 0.9609], ["O", 0.652, 0.3599, 0.9636]]}, "structure_after_r2scan": {"lattice_angstrom": [[9.567, 5.524, 0.0], [-9.567, 5.524, 0.0], [0.0, 0.0, 47.401]], "sites_fractional": [["Ga", 0.9983, 0.4887, 0.5931], ["Ga", 0.166, 0.8304, 0.5918], ["Ga", 0.9973, 0.0004, 0.5884], ["Ga", 0.1783, 0.3245, 0.5896], ["Ga", 0.3335, 0.6634, 0.5916], ["Ga", 0.3428, 0.1738, 0.5932], ["Ga", 0.5057, 0.5045, 0.5926], ["Ga", 0.6631, 0.83, 0.5892], ["Ga", 0.4935, 0.0018, 0.5956], ["Ga", 0.6654, 0.336, 0.5943], ["Ga", 0.8352, 0.6614, 0.5901], ["Ga", 0.8331, 0.1647, 0.5923], ["N", 0.1621, 0.6608, 0.5793], ["N", 0.3286, 0.9964, 0.5789], ["N", 0.1686, 0.1587, 0.5762], ["N", 0.336, 0.4991, 0.5789], ["N", 0.4974, 0.8331, 0.5782], ["N", 0.5055, 0.341, 0.5779], ["N", 0.6712, 0.6671, 0.5772], ["N", 0.8277, 0.9988, 0.5771], ["N", 0.6653, 0.1664, 0.5807], ["N", 0.8373, 0.4947, 0.578], ["N", 0.001, 0.832, 0.5788], ["N", 0.0071, 0.326, 0.579], ["Ga", 0.1654, 0.6656, 0.5377], ["Ga", 0.3332, 0.9998, 0.5378], ["Ga", 0.1679, 0.1659, 0.5361], ["Ga", 0.3345, 0.5006, 0.5371], ["Ga", 0.4994, 0.8343, 0.5374], ["Ga", 0.5014, 0.3348, 0.5374], ["Ga", 0.6669, 0.6662, 0.5367], ["Ga", 0.8318, 0.0003, 0.5365], ["Ga", 0.6654, 0.1664, 0.5386], ["Ga", 0.8334, 0.4982, 0.5373], ["Ga", 0.0006, 0.8327, 0.537], ["Ga", 0.0007, 0.3323, 0.5374], ["N", 0.0, 0.5, 0.5236], ["N", 0.1667, 0.8333, 0.5236], ["N", 0.0, 0.0, 0.5236], ["N", 0.1667, 0.3333, 0.5236], ["N", 0.3333, 0.6667, 0.5236], ["N", 0.3333, 0.1667, 0.5236], ["N", 0.5, 0.5, 0.5236], ["N", 0.6667, 0.8333, 0.5236], ["N", 0.5, 0.0, 0.5236], ["N", 0.6667, 0.3333, 0.5236], ["N", 0.8333, 0.6667, 0.5236], ["N", 0.8333, 0.1667, 0.5236], ["Ga", 0.0, 0.5, 0.4823], ["Ga", 0.1667, 0.8333, 0.4823], ["Ga", 0.0, 0.0, 0.4823], ["Ga", 0.1667, 0.3333, 0.4823], ["Ga", 0.3333, 0.6667, 0.4823], ["Ga", 0.3333, 0.1667, 0.4823], ["Ga", 0.5, 0.5, 0.4823], ["Ga", 0.6667, 0.8333, 0.4823], ["Ga", 0.5, 0.0, 0.4823], ["Ga", 0.6667, 0.3333, 0.4823], ["Ga", 0.8333, 0.6667, 0.4823], ["Ga", 0.8333, 0.1667, 0.4823], ["N", 0.1667, 0.6667, 0.4688], ["N", 0.3333, 1.0, 0.4688], ["N", 0.1667, 0.1667, 0.4688], ["N", 0.3333, 0.5, 0.4688], ["N", 0.5, 0.8333, 0.4688], ["N", 0.5, 0.3333, 0.4688], ["N", 0.6667, 0.6667, 0.4688], ["N", 0.8333, 1.0, 0.4688], ["N", 0.6667, 0.1667, 0.4688], ["N", 0.8333, 0.5, 0.4688], ["N", 0.0, 0.8333, 0.4688], ["N", 1.0, 0.3333, 0.4688], ["Ga", 0.1667, 0.6667, 0.4275], ["Ga", 0.3333, 1.0, 0.4275], ["Ga", 0.1667, 0.1667, 0.4275], ["Ga", 0.3333, 0.5, 0.4275], ["Ga", 0.5, 0.8333, 0.4275], ["Ga", 0.5, 0.3333, 0.4275], ["Ga", 0.6667, 0.6667, 0.4275], ["Ga", 0.8333, 1.0, 0.4275], ["Ga", 0.6667, 0.1667, 0.4275], ["Ga", 0.8333, 0.5, 0.4275], ["Ga", 0.0, 0.8333, 0.4275], ["Ga", 1.0, 0.3333, 0.4275], ["N", 0.0, 0.5, 0.414], ["N", 0.1667, 0.8333, 0.414], ["N", 0.0, 0.0, 0.414], ["N", 0.1667, 0.3333, 0.414], ["N", 0.3333, 0.6667, 0.414], ["N", 0.3333, 0.1667, 0.414], ["N", 0.5, 0.5, 0.414], ["N", 0.6667, 0.8333, 0.414], ["N", 0.5, 0.0, 0.414], ["N", 0.6667, 0.3333, 0.414], ["N", 0.8333, 0.6667, 0.414], ["N", 0.8333, 0.1667, 0.414], ["Ga", 0.0, 0.5, 0.3728], ["Ga", 0.1667, 0.8333, 0.3728], ["Ga", 0.0, 0.0, 0.3728], ["Ga", 0.1667, 0.3333, 0.3728], ["Ga", 0.3333, 0.6667, 0.3728], ["Ga", 0.3333, 0.1667, 0.3728], ["Ga", 0.5, 0.5, 0.3728], ["Ga", 0.6667, 0.8333, 0.3728], ["Ga", 0.5, 0.0, 0.3728], ["Ga", 0.6667, 0.3333, 0.3728], ["Ga", 0.8333, 0.6667, 0.3728], ["Ga", 0.8333, 0.1667, 0.3728], ["N", 0.1667, 0.6667, 0.3593], ["N", 0.3333, 1.0, 0.3593], ["N", 0.1667, 0.1667, 0.3593], ["N", 0.3333, 0.5, 0.3593], ["N", 0.5, 0.8333, 0.3593], ["N", 0.5, 0.3333, 0.3593], ["N", 0.6667, 0.6667, 0.3593], ["N", 0.8333, 1.0, 0.3593], ["N", 0.6667, 0.1667, 0.3593], ["N", 0.8333, 0.5, 0.3593], ["N", 0.0, 0.8333, 0.3593], ["N", 1.0, 0.3333, 0.3593], ["H", 0.3333, 1.0, 0.3377], ["H", 0.1667, 0.1667, 0.3377], ["H", 0.3333, 0.5, 0.3377], ["H", 0.5, 0.8333, 0.3377], ["H", 0.6667, 0.6667, 0.3377], ["H", 0.6667, 0.1667, 0.3377], ["H", 0.8333, 0.5, 0.3377], ["H", 0.0, 0.8333, 0.3377], ["H", 1.0, 0.3333, 0.3377], ["Ga", 0.9987, 0.5033, 0.0007], ["Ga", 0.1693, 0.8367, 0.0004], ["Ga", 0.003, 0.0001, 0.9996], ["Ga", 0.1633, 0.3361, 0.0001], ["Ga", 0.3312, 0.668, 0.001], ["Ga", 0.3303, 0.1671, 0.0013], ["Ga", 0.5008, 0.4997, 0.9993], ["Ga", 0.6684, 0.8383, 0.0002], ["Ga", 0.4994, 0.0055, 0.0011], ["Ga", 0.6644, 0.3367, 0.0021], ["Ga", 0.8354, 0.6738, 0.0], ["Ga", 0.8353, 0.1728, 0.9981], ["N", 0.1645, 0.6683, 0.0138], ["N", 0.3338, 0.0026, 0.0157], ["N", 0.1645, 0.1691, 0.0133], ["N", 0.3345, 0.5, 0.013], ["N", 0.5003, 0.8373, 0.0127], ["N", 0.4964, 0.3336, 0.0143], ["N", 0.6651, 0.669, 0.0131], ["N", 0.837, 0.006, 0.0124], ["N", 0.6684, 0.1704, 0.0134], ["N", 0.8325, 0.5052, 0.0135], ["N", 0.0031, 0.8357, 0.0143], ["N", 0.9971, 0.3376, 0.0139], ["Ga", 0.166, 0.6671, 0.0548], ["Ga", 0.3332, 0.0002, 0.0556], ["Ga", 0.1661, 0.1667, 0.0546], ["Ga", 0.3337, 0.4993, 0.0544], ["Ga", 0.5002, 0.8341, 0.0545], ["Ga", 0.499, 0.3332, 0.0551], ["Ga", 0.6663, 0.6666, 0.0544], ["Ga", 0.8345, 0.0016, 0.0541], ["Ga", 0.6673, 0.167, 0.0546], ["Ga", 0.8337, 0.5013, 0.0547], ["Ga", 0.0008, 0.8337, 0.0549], ["Ga", 0.9991, 0.3336, 0.0547], ["N", 0.0, 0.5, 0.0683], ["N", 0.1667, 0.8333, 0.0683], ["N", 0.0, 0.0, 0.0683], ["N", 0.1667, 0.3333, 0.0683], ["N", 0.3333, 0.6667, 0.0683], ["N", 0.3333, 0.1667, 0.0683], ["N", 0.5, 0.5, 0.0683], ["N", 0.6667, 0.8333, 0.0683], ["N", 0.5, 0.0, 0.0683], ["N", 0.6667, 0.3333, 0.0683], ["N", 0.8333, 0.6667, 0.0683], ["N", 0.8333, 0.1667, 0.0683], ["Ga", 0.0, 0.5, 0.1096], ["Ga", 0.1667, 0.8333, 0.1096], ["Ga", 0.0, 0.0, 0.1096], ["Ga", 0.1667, 0.3333, 0.1096], ["Ga", 0.3333, 0.6667, 0.1096], ["Ga", 0.3333, 0.1667, 0.1096], ["Ga", 0.5, 0.5, 0.1096], ["Ga", 0.6667, 0.8333, 0.1096], ["Ga", 0.5, 0.0, 0.1096], ["Ga", 0.6667, 0.3333, 0.1096], ["Ga", 0.8333, 0.6667, 0.1096], ["Ga", 0.8333, 0.1667, 0.1096], ["N", 0.1667, 0.6667, 0.1231], ["N", 0.3333, 1.0, 0.1231], ["N", 0.1667, 0.1667, 0.1231], ["N", 0.3333, 0.5, 0.1231], ["N", 0.5, 0.8333, 0.1231], ["N", 0.5, 0.3333, 0.1231], ["N", 0.6667, 0.6667, 0.1231], ["N", 0.8333, 1.0, 0.1231], ["N", 0.6667, 0.1667, 0.1231], ["N", 0.8333, 0.5, 0.1231], ["N", 0.0, 0.8333, 0.1231], ["N", 1.0, 0.3333, 0.1231], ["Ga", 0.1667, 0.6667, 0.1644], ["Ga", 0.3333, 1.0, 0.1644], ["Ga", 0.1667, 0.1667, 0.1644], ["Ga", 0.3333, 0.5, 0.1644], ["Ga", 0.5, 0.8333, 0.1644], ["Ga", 0.5, 0.3333, 0.1644], ["Ga", 0.6667, 0.6667, 0.1644], ["Ga", 0.8333, 1.0, 0.1644], ["Ga", 0.6667, 0.1667, 0.1644], ["Ga", 0.8333, 0.5, 0.1644], ["Ga", 0.0, 0.8333, 0.1644], ["Ga", 1.0, 0.3333, 0.1644], ["N", 0.0, 0.5, 0.1779], ["N", 0.1667, 0.8333, 0.1779], ["N", 0.0, 0.0, 0.1779], ["N", 0.1667, 0.3333, 0.1779], ["N", 0.3333, 0.6667, 0.1779], ["N", 0.3333, 0.1667, 0.1779], ["N", 0.5, 0.5, 0.1779], ["N", 0.6667, 0.8333, 0.1779], ["N", 0.5, 0.0, 0.1779], ["N", 0.6667, 0.3333, 0.1779], ["N", 0.8333, 0.6667, 0.1779], ["N", 0.8333, 0.1667, 0.1779], ["Ga", 0.0, 0.5, 0.2192], ["Ga", 0.1667, 0.8333, 0.2192], ["Ga", 0.0, 0.0, 0.2192], ["Ga", 0.1667, 0.3333, 0.2192], ["Ga", 0.3333, 0.6667, 0.2192], ["Ga", 0.3333, 0.1667, 0.2192], ["Ga", 0.5, 0.5, 0.2192], ["Ga", 0.6667, 0.8333, 0.2192], ["Ga", 0.5, 0.0, 0.2192], ["Ga", 0.6667, 0.3333, 0.2192], ["Ga", 0.8333, 0.6667, 0.2192], ["Ga", 0.8333, 0.1667, 0.2192], ["N", 0.1667, 0.6667, 0.2327], ["N", 0.3333, 1.0, 0.2327], ["N", 0.1667, 0.1667, 0.2327], ["N", 0.3333, 0.5, 0.2327], ["N", 0.5, 0.8333, 0.2327], ["N", 0.5, 0.3333, 0.2327], ["N", 0.6667, 0.6667, 0.2327], ["N", 0.8333, 1.0, 0.2327], ["N", 0.6667, 0.1667, 0.2327], ["N", 0.8333, 0.5, 0.2327], ["N", 0.0, 0.8333, 0.2327], ["N", 1.0, 0.3333, 0.2327], ["H", 0.3333, 1.0, 0.2542], ["H", 0.1667, 0.1667, 0.2542], ["H", 0.3333, 0.5, 0.2542], ["H", 0.5, 0.8333, 0.2542], ["H", 0.6667, 0.6667, 0.2542], ["H", 0.6667, 0.1667, 0.2542], ["H", 0.8333, 0.5, 0.2542], ["H", 0.0, 0.8333, 0.2542], ["H", 1.0, 0.3333, 0.2542], ["O", 0.3383, 0.5869, 0.9174], ["B", 0.3253, 0.2859, 0.6491], ["O", 0.3346, 0.0524, 0.795], ["O", 0.0287, 0.5207, 0.7587], ["O", 0.093, 0.816, 0.6812], ["O", 0.22, 0.8766, 0.9627], ["B", 0.5879, 0.4159, 0.9489], ["B", 0.3638, 0.6673, 0.9403], ["B", 0.5075, 0.4932, 0.7432], ["O", 0.5387, 0.5575, 0.6307], ["B", 0.1777, 0.8732, 0.753], ["B", 0.1588, 0.1506, 0.8476], ["Y", 0.7621, 0.4803, 0.877], ["O", 0.2499, 0.3239, 0.6661], ["O", 0.3428, 0.6287, 0.7122], ["B", 0.4298, 0.1888, 0.8877], ["B", 0.0022, 0.5898, 0.8296], ["B", 0.3302, 0.0091, 0.9614], ["O", 0.6686, 0.2951, 0.7622], ["B", 0.4395, 0.7278, 0.698], ["B", 0.934, 0.5467, 0.7749], ["B", 0.1972, 0.5409, 0.8199], ["B", 0.331, 0.7971, 0.6346], ["O", 0.7755, 0.3775, 0.722], ["O", 0.9783, 0.4325, 0.6306], ["Y", 0.3993, 0.2308, 0.7189], ["B", 0.9113, 0.4592, 0.9391], ["O", 0.6634, 0.8129, 0.6287], ["O", 0.5401, 0.8921, 0.8484], ["O", 0.5635, 0.2013, 0.8808], ["O", 0.1629, 0.381, 0.7042], ["O", 0.5082, 0.5524, 0.7668], ["O", 0.8288, 0.5477, 0.7587], ["O", 0.3514, 0.2419, 0.7665], ["Y", 0.3424, 0.4025, 0.7948], ["O", 0.821, 0.7201, 0.7071], ["O", 0.3921, 0.4456, 0.7231], ["B", 0.1299, 0.4904, 0.7675], ["O", 0.9475, 0.9605, 0.6704], ["B", 0.0915, 0.2505, 0.9389], ["O", 0.585, 0.3969, 0.9204], ["O", 0.3019, 0.2835, 0.6213], ["O", 0.9605, 0.1624, 0.9268], ["O", 0.2229, 0.4764, 0.7508], ["B", 0.8277, 0.1349, 0.9344], ["B", 0.7629, 0.7559, 0.9071], ["O", 0.5942, 0.4386, 0.7347], ["Y", 0.6057, 0.181, 0.9291], ["B", 0.7376, 0.2679, 0.7414], ["O", 0.3956, 0.2795, 0.8772], ["Y", 0.9953, 0.9369, 0.7126], ["O", 0.0979, 0.8245, 0.9028], ["B", 0.77, 0.5323, 0.6425], ["O", 0.3127, 0.1247, 0.9628], ["O", 0.9812, 0.5116, 0.9612], ["Y", 0.474, 0.7712, 0.8851], ["O", 0.7186, 0.0759, 0.9163], ["O", 0.9484, 0.5761, 0.8023], ["O", 0.1314, 0.5961, 0.8335], ["O", 0.5794, 0.1672, 0.6634], ["O", 0.1221, 0.9568, 0.6402], ["B", 0.4282, 0.5355, 0.8431], ["B", 0.1362, 0.8537, 0.6548], ["O", 0.5052, 0.12, 0.7115], ["O", 0.7217, 0.3267, 0.8445], ["O", 0.8854, 0.8496, 0.9212], ["O", 0.7703, 0.5508, 0.6726], ["O", 0.7445, 0.6589, 0.8893], ["B", 0.6142, 0.8197, 0.9388], ["O", 0.4135, 0.2482, 0.6633], ["O", 0.2398, 0.0197, 0.7484], ["O", 0.8338, 0.178, 0.6326], ["B", 0.6211, 0.6845, 0.6414], ["Y", 0.9495, 0.6058, 0.7103], ["O", 0.3921, 0.8817, 0.8112], ["Y", 0.7564, 0.9778, 0.6632], ["O", 0.0631, 0.7956, 0.738], ["B", 0.7742, 0.0962, 0.7172], ["O", 0.2017, 0.2609, 0.9235], ["B", 0.1928, 0.2803, 0.6917], ["O", 0.8448, 0.4095, 0.9164], ["B", 0.6113, 0.2083, 0.8517], ["B", 0.0674, 0.4103, 0.6875], ["O", 0.6949, 0.4038, 0.6315], ["B", 0.1914, 0.8051, 0.8928], ["B", 0.2856, 0.489, 0.724], ["O", 0.7993, 0.1809, 0.9599], ["O", 0.7763, 0.1684, 0.7409], ["B", 0.3242, 0.9221, 0.7938], ["O", 0.1104, 0.0743, 0.8692], ["O", 0.1994, 0.8014, 0.6359], ["O", 0.1438, 0.4603, 0.7952], ["O", 0.467, 0.1639, 0.6212], ["O", 0.1044, 0.3095, 0.964], ["O", 0.0687, 0.5262, 0.6921], ["O", 0.1959, 0.2213, 0.825], ["B", 0.3096, 0.108, 0.7719], ["O", 0.9712, 0.0362, 0.6251], ["O", 0.8365, 0.02, 0.7131], ["B", 0.7536, 0.6602, 0.6828], ["O", 0.4461, 0.5719, 0.8704], ["O", 0.4505, 0.9198, 0.6317], ["O", 0.5166, 0.4776, 0.9601], ["O", 0.5314, 0.0959, 0.835], ["O", 0.4828, 0.8075, 0.9371], ["O", 0.6933, 0.8545, 0.9617], ["B", 0.9301, 0.3087, 0.6435], ["B", 0.7104, 0.425, 0.7469], ["O", 0.9834, 0.2999, 0.6701], ["O", 0.8449, 0.708, 0.9619], ["Y", 0.4046, 0.431, 0.9082], ["O", 0.8471, 0.656, 0.6287], ["O", 0.3197, 0.5497, 0.8279], ["O", 0.6476, 0.7747, 0.9139], ["O", 0.3165, 0.67, 0.6304], ["O", 0.177, 0.1682, 0.7058], ["O", 0.236, 0.8294, 0.7732], ["O", 0.9397, 0.6038, 0.852], ["O", 0.5299, 0.8306, 0.6851], ["O", 0.4897, 0.4825, 0.8278], ["O", 0.6757, 0.707, 0.6691], ["Y", 0.1326, 0.035, 0.9151], ["B", 0.9038, 0.836, 0.95], ["O", 0.294, 0.6279, 0.9643], ["B", 0.4926, 0.1979, 0.6485], ["O", 0.3637, 0.0938, 0.9088], ["B", 0.4917, 0.9577, 0.8325], ["B", 0.5901, 0.1326, 0.6903], ["O", 0.288, 0.7893, 0.8831], ["O", 0.4688, 0.0347, 0.9629], ["B", 0.0155, 0.9842, 0.6456], ["O", 0.702, 0.1061, 0.6935], ["O", 0.0023, 0.9638, 0.9611], ["O", 0.6517, 0.3535, 0.9634]]}, "definitions": "The barrier for holes is the channel's valence edge less the insulator's, and that for electrons is the insulator's conduction edge less the channel's. By our own rule, the glass's valence edge passes over one filled level for every 20 anions, which in oxides usually puts it 0.2 to 0.7 eV under the highest, and with nitrogen can put it further. Its conduction edge passes over up to as many empty levels that are spread over fewer than ten atoms.", "run_times": ["r²SCAN and HSE06 on the channel's crystal (4 atoms): 11 s on 16 vCPUs (Intel Xeon).", "melt, quench and vibrations of the glass with PET-MAD, 6 runs (125 atoms): 1,165 to 4,901 s each on 4 vCPUs (AMD EPYC, Intel Xeon).", "r²SCAN relaxation of the glass in the DFT code, 6 runs (125 atoms): 415 to 744 s each on 16 vCPUs (AMD EPYC, Intel Xeon).", "levels of the glass in the DFT code, once with HSE06 and twice with dielectric-dependent PBE0, 6 runs (125 atoms): 225 to 675 s each on 16 vCPUs (AMD EPYC, Intel Xeon).", "melt and quench of the insulator on the channel with PET-MAD, 10 runs (302 atoms): 1,506 to 2,390 s each on 16 vCPUs (AMD EPYC).", "r²SCAN relaxation of the stack in the DFT code, 10 runs (392 atoms): 441 to 1,393 s each on 16 vCPUs (AMD EPYC, Intel Xeon)."]}